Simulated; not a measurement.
{"formula": "CrFe4Pd15", "space_group": "P4/mmm", "property": "magnetocrystalline anisotropy and orbital moments", "method": {"name": "r²SCAN with spin–orbit coupling, in the projected form, by second variation, summed by tetrahedra", "program": "dft", "known_error": "On 20 ferromagnetic metals in our tests, given their measured structures and orders, it had the measured easy direction for 16 and the anisotropy constant within a factor of two for 10, but another order can reverse its sign. r²SCAN has no unique form for spins that can tilt. On 60 random magnets with small cells, in the DFT code but with smearing, older PAW data and coarser k-meshes, the spin–orbit part in its multicollinear form, which we trust less, differed from the projected form's by a median of 21%, and had the other sign for 6. In the projected form, second variation came within 10% of self-consistent runs for 56 of the 58 of those that had both."}, "notes": ["The anisotropy is for 0 K, and includes the dipolar energy. We haven't tested the orbital moments against measurements.", "The remaining notes are on the crystal's structure and ground state.", "r²SCAN puts the magnetic metals Cr, Fe and Co too low in energy beside many of their compounds, so one that has been made can seem unstable, most of all where that element is among its competing phases.", "r²SCAN can give a metal moments that are too large, or that the real one lacks, and can choose the wrong order."], "caution": "The crystal's structure or ground state is in some doubt; see the notes after the results.", "values": {"anisotropy_constant_MJ_per_m3": -0.41, "anisotropy_energy_meV_per_magnetic_atom": -0.15, "easy_plane_at_right_angles_to": "c", "direction_is_clear_of_the_k_point_error": true, "field_that_turns_it_out_of_the_plane_T": 1.8, "spin_magnetisation_T": 0.58, "orbital_moments_μB": {"spins along c": {"Cr": 0.012, "Fe1": 0.069, "Fe2": 0.067, "Pd1": 0.034, "Pd2": 0.035, "Pd3": 0.03, "Pd4": 0.038, "Pd5": 0.033, "Pd6": 0.034}, "spins along a": {"Cr": 0.021, "Fe1": 0.069, "Fe2": 0.067, "Pd1": 0.028, "Pd2": 0.036, "Pd3": 0.031, "Pd4": 0.036, "Pd5": 0.036, "Pd6": 0.035}}}, "structure": {"cell": {"a": 3.869, "c": 19.335}, "sites": [["Cr", "1a", 0, 0, 0], ["Fe", "2g", 0, 0, 0.2002], ["Fe", "2g", 0, 0, 0.4002], ["Pd", "1c", 0.5, 0.5, 0], ["Pd", "2e", 0, 0.5, 0.5], ["Pd", "2h", 0.5, 0.5, 0.2019], ["Pd", "2h", 0.5, 0.5, 0.4007], ["Pd", "4i", 0, 0.5, 0.1035], ["Pd", "4i", 0, 0.5, 0.3014]], "relaxed_in": "r²SCAN", "starting_structure": "a calculated one from the Alexandria database"}, "ground_state": {"method": "r²SCAN", "program": "dft", "energy_above_hull_meV_per_atom": 10, "magnetic_order": "ferrimagnetic", "kind_of_order_is_decided_in_this_method": false}, "notes_on_the_results": {"notes": ["In the calculated order, spins are opposed in all of the Cr–Fe1 pairs at 3.87 Å and in none of the Fe2–Fe2 pairs at 5.47 Å. An element's sites are numbered as they come in the structure. The real crystal's pattern can be another.", "Spin–orbit coupling is added to the collinear state by second variation. In r²SCAN the spin moments within atomic spheres are Cr −3.46, Fe1 3.55, Fe2 3.56, Pd1 0.15, Pd2 0.35, Pd3 0.32, Pd4 0.36, Pd5 0.26, Pd6 0.35 μB. The magnetic atoms are taken to be those of Cr, Fe1 and Fe2.", "The spins lie in the plane at right angles to c. Along c they cost 0.148 meV per magnetic atom more, so K = −0.41 MJ/m³, to within about 0.05 from the k-points and how they are summed.", "In meV per magnetic atom, the energy along a less that along c is made of −0.072 from spin–orbit coupling in second variation with smearing, −0.018 from removing the smearing and −0.058 from the dipolar fields between the atoms (without a sample's shape). Half the change in each element's spin–orbit energy is Cr +0.018, Fe −0.017, Pd −0.075. That splits what two elements cause together equally between them, and would add up to the first part if second order were exact.", "Orbital moments are means over a site's atoms, projected on orthogonalised (Löwdin) atomic orbitals, in second variation, and positive where parallel to the atom's spin.", "As a magnet it has no easy axis, and so no magnetic hardness.", "The dipolar part is summed over the spin density of the run without spin–orbit coupling. It leaves out each atom's field on itself, taking an atom to be all the points that lie nearest to it.", "In its projected form, r²SCAN sees the spin density only along the direction that is being tested, so a tilt of the spins away from that direction has no exchange field.", "The finest k-mesh has 1,296 points. The directions' energies are summed on it by tetrahedra, which have no smearing but converge more slowly with the k-mesh. The density, the spin and orbital moments and the elements' shares have a Gaussian smearing of 0.1 eV. The PAW data and the cutoff, of 561 eV, are the defaults of the DFT code.", "The remaining notes are on the crystal's structure and ground state.", "The magnetic order is undecided, since the lowest states are too close to rank with confidence."]}, "run_times": {"this_property": ["r²SCAN single point (20 atoms, 162 k-points, spin-polarised): 76 s on 8 vCPUs (Intel Xeon).", "NumPy and SciPy, dipolar sum over the spin density: 17 s on 8 vCPUs (Intel Xeon).", "r²SCAN single point with force-theorem magnetic anisotropy, continued from the converged state, 2 runs (20 atoms, 162 k-points, spin-polarised): 4.2 min and 13 min (1,296-point k-mesh for the non-self-consistent bands) on 8 vCPUs (Intel Xeon).", "Together these used 2.5 vCPU-hours."]}}